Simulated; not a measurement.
{"formula": "V11W2", "space_group": "R-3m", "property": "orbital make-up of the electronic states", "method": {"name": "r²SCAN, with Löwdin's projections of the states", "program": "our DFT code", "known_error": "In our tests on 61 crystals, our DFT code and VASP agreed within 0.05 eV on a centre and 1 point on a share nine times in ten, but another choice of orbitals often changes a share by 10 to 60% of itself, and typically moves a centre by 0.1 eV, or by 0.3 for an early metal's d and 0.7 for a metal's p."}, "notes": ["Our DFT code projects the states on free atoms' orbitals, made orthogonal by Löwdin's method, and our own script averages over energy, so counts and shares are approximate.", "A shell's centre is the mean energy of the middle 80% of its filled states, over all its element's atoms, and its marks are the means around their 10% and 90% points. Its count includes its share of the bonds, so a formally empty shell has one too.", "Energies are from the Fermi level, and states are counted down to −17 eV. A shell may have gaps between its marks, so its centre is a mean and needn't be a level. Weight in a distant band can pull a mark far out, and the centre too.", "Densities of states are of both spins, and are converged to about 5%, except beside narrow peaks and in dips. Those at the Fermi level are averaged over about 0.1 eV, so beside a steep edge they take in its tail.", "The rest of the states lies in shells that aren't named, such as most elements' outer s, or in no orbital, as between the atoms. Most metals' empty p shells aren't projected on, so their neighbours' counts and shares take in part of that weight.", "These states are calculated without spin–orbit coupling, which would split W 5d.", "The remaining notes are on the crystal's structure and ground state.", "r²SCAN can give a metal moments that are too large, or that the real one lacks, and can choose the wrong order."], "caution": "The crystal's structure or ground state is in some doubt; see the notes after the results.", "structure": {"cell": {"a": 4.885, "c": 26.453}, "sites": [["V", "3a", 0, 0, 0], ["V", "6c", 0, 0, 0.1678], ["V", "6c", 0, 0, 0.457], ["V", "18h", 0.1653, 0.8347, 0.7435], ["W", "6c", 0, 0, 0.3518]], "relaxed_in": "r²SCAN", "starting_structure": "a calculated one from the Open Quantum Materials Database"}, "values": {"filled_shells": {"V 3d": {"electrons_per_atom": 4.0, "centre_eV": -1.53, "lower_mark_eV": -3.3, "upper_mark_eV": -0.4}, "W 5d": {"electrons_per_atom": 5.0, "centre_eV": -2.27, "lower_mark_eV": -3.9, "upper_mark_eV": -0.9}}, "states_at_the_fermi_level_per_eV_per_atom": 0.59, "mean_states_per_eV_per_atom_in_ranges_from_the_fermi_level": {"−1.5 to 0 eV": 1.53, "−0.3 to 0 eV": 0.77, "0 to 0.3 eV": 0.52, "0 to 1.5 eV": 1.04}, "shares_at_the_fermi_level_percent": {"V 3d": 82, "W 5d": 6, "the rest": 12}, "states_at_the_fermi_level_per_eV_per_atom_of_its_element": {"V 3d": 0.56, "W 5d": 0.23}}, "ground_state": {"method": "r²SCAN", "program": "our DFT code", "energy_above_hull_meV_per_atom": 56, "magnetic_order": "ferrimagnetic", "kind_of_order_is_decided_in_this_method": false}, "notes_on_the_results": {"notes": ["Within 1.5 eV of the Fermi level the density of states, per eV and atom and averaged over about 0.1 eV, is highest (1.96) at −0.85 eV. It stays above half of that from −2.23 to −0.28 eV, which reaches beyond those 1.5 eV. Within 1.5 eV of the Fermi level it is lowest (0.51) at +0.10 eV.", "The remaining notes are on the crystal's structure and ground state.", "The magnetic order is undecided, since the lowest states are too close to rank with confidence."]}, "run_times": {"this_property": ["Our DFT code, r²SCAN single point with density of states (13 atoms, 9×9×9 k-mesh, 16×16×16 k-mesh for the density of states, spin-polarised): 1.8 min on 16 vCPUs (AMD EPYC)."]}}